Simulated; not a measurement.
{"formula": "ZrTe3O8", "space_group": "Ia-3", "property": "relaxed structure and ground state", "method": {"name": "PBE0", "program": "dft", "in_general": "The crystal is relaxed with density functional theory in a plane-wave PAW code, using PBE0, a hybrid functional with a quarter of exact exchange, with spin. DFT starts from a learned potential's guess (PET-MAD or PET-OMat) where that lies near the starting structure, and from the starting structure too where the guess goes far. A few collinear magnetic orders are tried wherever a moment survives, and the relaxation keeps the starting symmetry unless such an order lowers it. All this is at 0 K, for perfectly ordered crystals, without zero-point energy, spin–orbit coupling, a Hubbard U or long-range dispersion forces. Here r²SCAN relaxes each crystal first and searches its magnetic orders. PBE0 then relaxes it again on a coarser k-mesh, and its energy is corrected to the usual mesh by the change that r²SCAN shows between the two. In HSE06, where we tested it, that leaves an error of about 2 meV per atom in an insulator, and up to 20 in a metal. Where both functionals give a crystal no moments and a gap of over 0.15 eV, and r²SCAN shows that the coarser mesh displaces its structure, that is corrected in the same way."}, "structure": {"cell": {"a": 11.457}, "sites": [["Zr", "8a", 0, 0, 0], ["Te", "24d", 0.197, 0, 0.25], ["O", "16c", 0.1645, 0.1645, 0.1645], ["O", "48e", 0.063, 0.1415, 0.5944]], "relaxed_in": "PBE0", "starting_structure": "a measured one from the Crystallography Open Database", "before_relaxation": {"space_group": "Ia-3", "cell": {"a": 11.308}, "sites": [["Zr", "8a", 0, 0, 0], ["Te", "24d", 0.2064, 0, 0.25], ["O", "16c", 0.1707, 0.1707, 0.1707], ["O", "48e", 0.0621, 0.138, 0.6035]]}}, "values": {"volume_Å3_per_atom": 15.67, "density_g_per_cm3": 5.32, "formation_energy_eV_per_atom": -1.639, "band_gap_eV": 5.91, "least_direct_gap_eV": 5.91, "magnetic_order": "none"}, "measured": ["Measured at an unlisted temperature: a = 11.308 Å (Zeitschrift für Kristallographie - New Crystal Structures 218, 293, 2003; COD 8100418). The relaxed volume is 4.0% larger. In the measured cell, the relaxed fractional coordinates put every atom within 0.13 Å of its measured place."], "notes_on_the_results": {"notes": ["Relaxed ZrTe₃O₈: space group Ia-3, 48 atoms in the primitive cell, 15.67 Å³ per atom, 5.32 g/cm³", "Neighbours: Zr has 6 O at 2.08 Å [ZrO₆ octahedron]. Te has 4 O (2 at 1.86 and 2 at 2.16 Å, the nearest two 101° apart). O1 has 3 Te at 2.16 Å. O2 has 1 Te at 1.86 Å and 1 Zr at 2.08 Å (Te–O–Zr 136°).", "Formation energy: −1.639 eV per atom, from hcp Zr (space group P6_3/mmc), trigonal Te (space group P3_121) and O₂ molecules.", "Magnetism: no moments.", "r²SCAN had relaxed the crystal to 15.40 Å³ per atom.", "Band gap (PBE0): 5.91 eV, direct, at Γ. On this structure r²SCAN's gap is 4.35 eV, and direct."]}, "run_times": {"this_calculation": ["The learned potential PET-MAD, first guess at the structure, which DFT may not use (48 atoms): 19 s on 4 vCPUs (AMD EPYC).", "r²SCAN single point, 3 runs (48 atoms): from 6 s (4×4×4 k-mesh) to 21 s (3×3×3 k-mesh, spin-polarised) on 16 vCPUs, summing to 37 s.", "r²SCAN single point (48 atoms, 2×2×2 k-mesh): 9 s on 4 vCPUs (AMD EPYC).", "r²SCAN relaxation (48 atoms, 3×3×3 k-mesh, 7 steps): 9 s on 16 vCPUs (AMD EPYC).", "PBE0 relaxation (48 atoms, 2×2×2 k-mesh, 6 steps): 69 s on 16 vCPUs (AMD EPYC).", "r²SCAN single point with band energies, 2 runs (48 atoms, 3×3×3 k-mesh): 7 s (bands at 2 k-points) and 19 s (bands at 25 k-points) on 16 vCPUs.", "PBE0 single point (48 atoms, 2×2×2 k-mesh): 32 s on 16 vCPUs (AMD EPYC).", "Together these used 48 vCPU-minutes."]}}